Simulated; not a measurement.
{"formula": "AuZn2", "space_group": "Cmcm", "property": "Mössbauer parameters", "of": {"nucleus": "197Au"}, "method": {"name": "r²SCAN", "program": "dft", "known_error": "Those of linear gold(I) were 11 to 38% too small, and those of square-planar gold(III) up to 1.9 mm/s off, most of all where the measured one is near zero."}, "notes": ["Spin–orbit coupling is left out, which can move the gradients at and beside Au. In our tests it moved some heavy elements' by next to nothing, and Bi's in Bi₂Se₃ by over half."], "caution": "The crystal's structure or ground state is in some doubt; see the notes after the results.", "values": {"sites": {"Au": {"isomer_shift_mm_per_s": null, "quadrupole_splitting_mm_per_s": -0.66, "Vzz_1e21_V_per_m2": -6.19, "asymmetry": 0.21, "Vzz_axis": "along b"}}}, "structure": {"cell": {"a": 3.798, "b": 12.277, "c": 3.898}, "sites": [["Au", "4c", 0, 0.0963, 0.25], ["Zn", "4c", 0, 0.4242, 0.25], ["Zn", "4c", 0, 0.7502, 0.25]], "relaxed_in": "r²SCAN", "starting_structure": "a calculated one from the Alexandria database"}, "ground_state": {"method": "r²SCAN", "program": "dft", "energy_above_hull_meV_per_atom": 20, "magnetic_order": "none"}, "notes_on_the_results": {"notes": ["The parameters are for atoms at rest. Velocities are for the γ ray of 77.3 keV. The splitting has the sign of eQVzz, for the ground level's tabulated quadrupole moment Q of +547 mb (Stone, IAEA, INDC(NDS)-0833, 2021).", "At Au the isomer shift comes out as +2.41 mm/s.", "By Löwdin's projections in the DFT code, Au's d orbitals hold 9.76 electrons, and dxy + dx²−y² − (dxz + dyz)/2 − dz² is 0.00, with z along the axis of Vzz. These counts move charge from anions to cations, so they compare only between sites with like neighbours, and to about 0.03 electron. A positive imbalance makes Vzz more positive, but uneven p orbitals, which aren't counted, often outweigh it.", "The isomer shift is against a source in Pt, from the density at the nucleus by a straight line that is fitted to the measured shifts of 12 sites. It misses those by nearly a fifth of their range, so the shift isn't given as a value.", "The remaining notes are on the crystal's structure and ground state.", "Another structure of this formula, one built by analogy with a form of Mg₂Au, in space group Pnma, lies 20 meV per atom below the crystal."]}, "run_times": {"this_property": ["r²SCAN single point with electric field gradients (6 atoms, 4,500 k-points): 32 s on 4 vCPUs (Intel Xeon).", "r²SCAN single point with electric field gradients on a coarser k-mesh as a check (6 atoms, 2,080 k-points): 32 s on 4 vCPUs (Intel Xeon).", "r²SCAN single point (6 atoms, 972 k-points): 30 s on 4 vCPUs (Intel Xeon).", "Together these used 6.3 vCPU-minutes."]}}